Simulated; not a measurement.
{"formula": "Sr5Rh19P12", "space_group": "P-62m", "property": "relaxed structure and formation energy", "method": {"name": "r²SCAN", "program": "dft", "known_error": "On compounds other than oxides and halides in our tests, it missed measured formation enthalpies by 0.06 eV per atom and volumes by 1.6% on average. Its competing phases and elements may have used any of our builds. Put on one zero, their energies agreed within 0.13 meV per atom in nine of ten, but about one magnetic run in fifty ended in another state."}, "notes": ["A learned potential took the relaxation's first steps, and DFT finished it. No distortion of lower symmetry was looked for, except any that an order of spins or orbitals brings, so the crystal may be unstable against one.", "The hull is built from a list of measured and predicted phases of these elements, in the same method. Most of those were relaxed by a learned potential and then loosely by DFT, which in a few left the potential's cell as it was.", "In our tests the cohesive energies of 22 transition metals missed by 0.4 eV per atom on average, and a compound carries its elements' errors in proportion.", "The states at the Fermi level are averaged over about 0.1 eV.", "A label such as Sr1 counts that element's sites, in the structure's order.", "The formation energy is relative to fcc Sr (ferromagnetic in r²SCAN, unlike the real metal; the moments lower that metal by about 8 meV per Sr atom), fcc Rh and black P (measured enthalpies usually start from red P or else from white P, which lies higher).", "Our list of phases has no other structure of this formula, so none was compared."], "values": {"formation_energy_eV_per_atom": -0.959, "energy_above_hull_meV_per_atom": 14, "cohesive_energy_eV_per_atom": 5.21, "band_gap_eV": 0.0, "states_at_fermi_level_per_eV_per_atom": 0.59, "unenhanced_sommerfeld_coefficient_mJ_per_K2_per_mol_of_atoms": 1.39, "density_g_per_cm3": 8.24, "volume_Å3_per_atom": 15.48, "magnetic_order": "none", "dimensions_of_bonding": 3, "is_polar": false, "nearest_neighbours_Å": {"Rh–P": 2.25, "Sr–P": 3.01, "Sr–Rh": 3.07}, "neighbours": {"Sr1": "6 P at 3.01 Å [SrP₆ trigonal prism]", "Sr2": "10 Rh at 3.07 to 3.37 Å and 6 P (4 at 3.07 and 2 at 3.09 Å) [SrP₆ trigonal prism; 2 more P at 3.88 Å]", "Rh1": "3 P at 2.36 Å and 6 Sr at 3.07 Å [RhP₃ trigonal plane]", "Rh2": "5 P (1 at 2.25 and 4 at 2.80 Å) and 8 Rh (4 at 2.89 and 4 at 2.90 Å)", "Rh3": "4 P (2 at 2.31 and 2 at 2.37 Å), 6 Rh (4 at 2.81 and 2 at 2.90 Å) and 2 Sr at 3.21 Å [RhP₄ tetrahedron, angles 106 to 113°]", "Rh4": "4 P (1 at 2.39, 2 at 2.41 and 1 at 2.47 Å), 5 Rh (4 at 2.81 and 1 at 2.90 Å) and 3 Sr (1 at 3.18 and 2 at 3.19 Å) [RhP₄ tetrahedron, angles 105 to 114°]", "Rh5": "4 P (1 at 2.33, 1 at 2.41 and 2 at 2.52 Å), 5 Rh (3 at 2.81 and 2 at 2.89 Å) and 3 Sr (2 at 3.17 and 1 at 3.37 Å) [RhP₄ tetrahedron, angles 103 to 112°]", "P1": "7 Rh (1 at 2.25, 2 at 2.47 and 4 at 2.52 Å) and 2 Sr at 3.09 Å", "P2": "5 Rh (1 at 2.36, 2 at 2.37 and 2 at 2.39 Å) and 4 Sr at 3.07 Å", "P3": "7 Rh (5 at 2.31 to 2.41 and 2 at 2.80 Å) and 2 Sr at 3.01 Å"}, "shortest_distances_of_other_pairs_Å": {"Sr–Sr": 3.96}, "lowest_mixture_of_other_formulas": [{"formula": "Rh2P", "space_group": "Fm-3m", "share_of_atoms": 0.583, "formation_energy_eV_per_atom": -0.844, "structure_is_from": "the Materials Project"}, {"formula": "SrRhP", "space_group": "P2_13", "share_of_atoms": 0.417, "formation_energy_eV_per_atom": -1.155, "structure_is_by_analogy": true}], "energy_above_that_mixture_meV_per_atom": 14}, "structure": {"cell": {"a": 12.746, "c": 3.96}, "sites": [["Sr", "2c", "1/3", "2/3", 0], ["Sr", "3g", 0.184, 0, 0.5], ["Rh", "1a", 0, 0, 0], ["Rh", "3f", 0.547, 0, 0], ["Rh", "3g", 0.713, 0, 0.5], ["Rh", "6j", 0.181, 0.8022, 0], ["Rh", "6k", 0.1273, 0.4881, 0.5], ["P", "3f", 0.3702, 0, 0], ["P", "3f", 0.8149, 0, 0], ["P", "6k", 0.1672, 0.6878, 0.5]], "relaxed_in": "r²SCAN", "before_relaxation": {"source": "a guess, made by putting other elements into another crystal's structure, and relaxing or resizing it with learned potentials", "space_group": "P-62m", "cell": {"a": 12.759, "c": 3.961}, "sites": [["Sr", "2c", "1/3", "2/3", 0], ["Sr", "3g", 0.1826, 0, 0.5], ["Rh", "1a", 0, 0, 0], ["Rh", "3f", 0.5452, 0, 0], ["Rh", "3g", 0.7113, 0, 0.5], ["Rh", "6j", 0.1805, 0.8016, 0], ["Rh", "6k", 0.127, 0.4865, 0.5], ["P", "3f", 0.3685, 0, 0], ["P", "3f", 0.8146, 0, 0], ["P", "6k", 0.1665, 0.6864, 0.5]]}}, "notes_on_the_results": {"notes": ["Through its 6 P, Sr1 shares faces with 2 Sr, edges with 12 Rh, and corners with 18 Rh. Through its 6 P, Sr2 shares faces with 2 Sr, edges with 2 Sr and 10 Rh, and corners with 4 Sr (Sr–P–Sr 135°) and 14 Rh. Through its 3 to 5 P, each Rh shares edges with 2 to 6 Sr and 0 to 10 Rh, and corners with 0 to 8 Sr and 8 to 14 Rh (Rh–P–Rh 103 to 148°).", "The relaxed crystal is itself among the listed phases, one built by analogy with a form of Ca₅Rh₁₉P₁₂.", "No lower state came from starting with parallel or opposed spins."]}, "run_times": {"relaxation_and_ground_state": ["The learned potential PET-MAD, first guess at the structure, which DFT may not use (36 atoms): 8 s on 4 vCPUs (AMD EPYC).", "r²SCAN single point (36 atoms, 24 k-points, spin-polarised): 73 s on 4 vCPUs (Intel Xeon).", "r²SCAN single point, 11 runs: from 21 s (36 atoms, 90 k-points, light settings) to 3.1 min (72 atoms, 45 k-points, spin-polarised, light settings) on 16 vCPUs (Intel Xeon), summing to 12 min.", "r²SCAN relaxation (36 atoms, 90 k-points, 5 steps): 74 s on 16 vCPUs (Intel Xeon).", "r²SCAN single point with band energies (36 atoms, 90 k-points, bands at 76 k-points): 1.8 min on 16 vCPUs (Intel Xeon).", "Together these used 4.2 vCPU-hours."]}}